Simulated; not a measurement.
{"formula": "Y6CoBr10", "space_group": "P-1", "property": "orbital make-up of the electronic states", "method": {"name": "r²SCAN+rVV10, with Löwdin's projections of the states", "program": "our DFT code", "known_error": "In our tests on 61 crystals, our DFT code and VASP agreed within 0.05 eV on a centre and 1 point on a share nine times in ten, but another choice of orbitals often changes a share by 10 to 60% of itself, and typically moves a centre by 0.1 eV, or by 0.3 for an early metal's d and 0.7 for a metal's p."}, "notes": ["Our DFT code projects the states on free atoms' orbitals, made orthogonal by Löwdin's method, and our own script averages over energy, so counts and shares are approximate.", "A shell's centre is the mean energy of the middle 80% of its filled states, over all its element's atoms, and its marks are the means around their 10% and 90% points. Its count includes its share of the bonds, so a formally empty shell has one too.", "Energies are from the valence-band top, and states are counted down to −12 eV, or −17 for Y 4d and Br 4p. A shell may have gaps between its marks, so its centre is a mean and needn't be a level. Weight in a distant band can pull a mark far out, and the centre too.", "The shares of the highest filled and the lowest empty state are means over any states that are degenerate with them. Those within 0.3 eV can differ, since a flatter band nearby can outweigh that state.", "The rest of the states lies in shells that aren't named, such as most elements' outer s, or in no orbital, as between the atoms. Most metals' empty p shells aren't projected on, so their neighbours' counts and shares take in part of that weight.", "The d shell of Y is wide enough to take in part of the neighbours' states, so its weight in the filled states can be too high.", "These states are calculated without spin–orbit coupling, which would split Br 4p.", "The remaining notes are on the crystal's structure and ground state.", "Without a U, the gap in r²SCAN+rVV10 of a compound with moments on an open d shell can be several times too narrow.", "r²SCAN+rVV10 can choose the wrong magnetic order, or give one to a crystal that really has none."], "caution": "The crystal's structure or ground state is in some doubt; see the notes after the results.", "structure": {"cell": {"a": 7.206, "b": 8.881, "c": 9.031, "alpha": 108.52, "beta": 97.37, "gamma": 105.78}, "sites": [["Y", "2i", 0.0282, 0.7109, 0.9122], ["Y", "2i", 0.1219, 0.0438, 0.7499], ["Y", "2i", 0.3666, 0.1388, 0.1801], ["Co", "1a", 0, 0, 0], ["Br", "2i", 0.0884, 0.3734, 0.8205], ["Br", "2i", 0.2037, 0.7312, 0.6424], ["Br", "2i", 0.2662, 0.0898, 0.4658], ["Br", "2i", 0.362, 0.4671, 0.278], ["Br", "2i", 0.4496, 0.8148, 0.0886]], "relaxed_in": "r²SCAN+rVV10", "starting_structure": "a calculated one from the Materials Project"}, "values": {"filled_shells": {"Y 4d": {"electrons_per_atom": 1.9, "centre_eV": -2.95, "lower_mark_eV": -7.5, "upper_mark_eV": -0.2}, "Co 3d": {"electrons_per_atom": 7.8, "centre_eV": -1.81, "lower_mark_eV": -2.1, "upper_mark_eV": -1.5}, "Br 4p": {"electrons_per_atom": 5.4, "centre_eV": -4.92, "lower_mark_eV": -6.1, "upper_mark_eV": -3.9}}, "shares_within_0.3_eV_of_the_valence_band_top_percent": {"Y 4d": 72, "Br 4p": 8, "Co 3d": 1, "the rest": 19}, "shares_within_0.3_eV_of_the_conduction_band_bottom_percent": {"Y 4d": 73, "Br 4p": 8, "Co 3d": 1, "the rest": 18}, "shares_of_the_highest_filled_state_percent": {"Y 4d": 71, "Br 4p": 9, "the rest": 20}, "shares_of_the_lowest_empty_state_percent": {"Y 4d": 73, "Br 4p": 7, "Co 3d": 1, "the rest": 19}}, "ground_state": {"method": "r²SCAN+rVV10", "program": "our DFT code", "energy_above_hull_meV_per_atom": 0, "magnetic_order": "antiferromagnetic", "kind_of_order_is_decided_in_this_method": false}, "notes_on_the_results": {"notes": ["The remaining notes are on the crystal's structure and ground state.", "The magnetic order is undecided, since the lowest states are too close to rank with confidence. The spins lie 7.2 Å or more apart and hardly couple, so they would be paramagnetic at all but the lowest temperatures.", "The gap depends on the order: in r²SCAN+rVV10 and on the same k-points, another state, with a net moment of 1.0 μB per formula unit, has a gap that is 0.10 eV narrower."]}, "run_times": {"this_property": ["Our DFT code, r²SCAN+rVV10 single point with density of states (34 atoms, 3×3×3 k-mesh, 6×6×6 k-mesh for the density of states, spin-polarised): 5.2 min on 16 vCPUs (AMD EPYC)."]}}